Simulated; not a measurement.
{"material": "LaPd₃ on diamond(110)", "family": "contacts to diamond", "design": {"semiconductor": "diamond", "face": "(110)", "contact": "LaPd3", "termination": null}, "name": "LaPd₃ on diamond(110)", "semiconductor": "diamond", "semiconductor_face": "(110)", "contact": "LaPd3", "contact_structure": "relaxed from COD 1523422", "contact_space_group": "Pm-3m", "spin": "none, so any magnetic order is left out", "terminating_element": null, "segregated_element": null, "method": "Periodic cells of alternating semiconductor and contact, each with two interfaces and its own orientation of the contact, which takes the strain. The learned potential PET-MAD chose each cell's endings and arrangement. Our DFT code then relaxed all but the semiconductor's middle in r²SCAN (PAW, 480 eV). A barrier joins r²SCAN's Fermi level to the bulk's HSE06 band edges through the electrostatic potential in that middle, with spin–orbit coupling in the valence edge. It and the interface energy are means of the cell's two interfaces. The interface energy is against the bulk semiconductor and the strained contact, whose strain energy is the learned potential's, at the chemical potentials given, which are in the middle of any range that is left free, and against the pure element for any added atoms. That with no reservoir has each cell at the potentials that favour it least, of those that the two crystals allow. A relaxation has settled once its forces are under 0.12 eV/Å and the next step promises under 0.03 eV, or once they are under 0.35 eV/Å and two steps have gained under 0.03 eV.", "check_against_measurements": {"summary": "This method failed its comparison with measurements on such contacts. Against published hole barriers of 38 contacts on bare or terminated diamond, it was 0.62 eV off (root mean square), and 0.31 eV too high on average. The difference between two contacts or terminations was 0.66 eV off, which ties with the 0.67 eV of predicting none. Compounds and interface energies are unchecked. That comparison came before terminated faces were made to keep their order, and a rerun of most of those cases was no better. The calculated gap is 5.30 eV, against a measured 5.47 (as quoted by Baumann and Nemanich, Journal of Applied Physics 83, 2072, 1998). So these values are this method's, and aren't known to be a real contact's.", "properties": {}}, "notes": ["every interface is clean and at 0 K; the search lets the outer 3 to 4 Å of each crystal mix, which for a reactive metal can take up most or all of the contact, as that may be only 11 Å thick", "the search is short and can miss the lowest arrangement, and the barriers have no image lowering or band bending", "the k-mesh is shifted to leave out the zone's centre, so states at a band's very edge aren't sampled; a negative barrier means that the Fermi level lies in the band, and its size is rough", "VASP supplied the band edges' small steps from the k-mesh to the true extrema, and the spin–orbit shift"], "electron_barrier_eV": 3.98, "hole_barrier_eV": 1.32, "hse06_band_gap_eV": 5.3, "interface_energy_J_per_m2": 4.39, "interface_energy_with_no_reservoir_J_per_m2": 4.72, "values_are": "means over the cells", "cells_without_a_result": 0, "barrier_standard_error_eV": 0.1, "barrier_standard_error_is": "from the 0.14 eV by which such a contact's cells usually scatter", "chemical_potentials_against_the_elements_eV": {"C": 0.0, "La": -1.66, "Pd": -0.55}, "cells": [{"contact_face": "(100)", "contact_strains_percent": [3.8, -2.1], "area_angstrom2": 53.8, "formula": "C156La12Pd28", "electron_barrier_eV": 3.93, "hole_barrier_eV": 1.37, "interface_energy_J_per_m2": 4.3, "k_mesh": [6, 2, 1], "largest_force_eV_per_angstrom": 0.239, "relaxation_settled": true, "thickest_mixed_layer_angstrom": 0.0, "contact_atoms": 40, "contact_atoms_over_3.6_angstrom_from_the_semiconductors": 30, "structure_from_the_learned_potential": {"lattice_angstrom": [[2.518, 3.561, 0.0], [-10.071, 7.121, 0.0], [-3.389, 2.409, 31.524]], "species": ["Pd", "Pd", "Pd", "Pd", "Pd", "Pd", "La", "La", "La", "Pd", "Pd", "C", "C", "C", "C", "C", "C", "C", "C", "C", "C", "C", "C", "C", "C", "C", "C", "C", "C", "C", "C", "C", "C", "C", "C", "C", "C", "C", "C", "C", "C", "C", "C", "C", "C", "C", "C", "C", "C", "C", "C", "C", "C", "C", "C", "C", "C", "C", "C", "C", "C", "C", "C", "C", "C", "C", "C", "C", "C", "C", "C", "C", "C", "C", "C", "C", "C", "C", "C", "C", "C", "C", "C", "C", "C", "C", "C", "C", "C", "C", "C", "C", "C", "C", "C", "C", "C", "C", "C", "C", "C", "C", "C", "C", "C", "C", "C", "C", "C", "C", "C", "C", "C", "C", "C", "C", "C", "C", "C", "C", "C", "C", "C", "C", "C", "C", "C", "C", "C", "C", "C", "C", "C", "C", "C", "C", "C", "C", "C", "C", "C", "C", "C", "C", "C", "C", "C", "C", "C", "C", "C", "C", "C", "C", "C", "C", "C", "C", "C", "C", "C", "C", "C", "C", "C", "C", "C", "Pd", "Pd", "La", "La", "La", "Pd", "Pd", "Pd", "Pd", "Pd", "Pd", "La", "La", "La", "Pd", "Pd", "Pd", "Pd", "Pd", "Pd", "Pd", "Pd", "Pd", "La", "La", "La", "Pd", "Pd", "Pd"], "cartesian_positions_angstrom": [[-5.26, 7.752, -11.102], [-4.753, 4.961, -10.987], [-8.613, 6.86, -10.969], [-1.614, 2.354, -10.892], [-1.958, 5.508, -10.914], [1.263, 2.635, -10.764], [-0.34, 4.083, -8.885], [-3.471, 7.196, -8.895], [-7.132, 7.839, -8.909], [-3.162, 3.934, -8.726], [0.037, 0.584, -8.617], [-5.04, 6.179, -6.947], [-2.546, 2.635, -6.938], [-7.546, 9.77, -6.93], [-1.236, 1.841, -6.911], [-3.763, 5.343, -6.912], [1.227, 1.838, -6.912], [-6.299, 5.404, -6.889], [-7.543, 6.167, -6.868], [-6.278, 8.971, -6.858], [-0.003, 2.64, -6.838], [-2.513, 6.14, -6.83], [-1.269, 5.392, -6.831], [-5.034, 7.126, -5.689], [-8.818, 8.003, -5.686], [-3.779, 7.983, -5.681], [1.252, 4.446, -5.673], [-6.302, 7.999, -5.672], [-3.785, 4.418, -5.681], [-7.56, 7.15, -5.672], [-0.013, 0.018, -5.678], [-5.046, 3.562, -5.662], [-2.514, 3.571, -5.675], [-1.255, 4.43, -5.655], [0.0, 3.58, -5.646], [-5.033, 6.226, -4.417], [-6.294, 8.901, -4.408], [-8.812, 8.903, -4.412], [-6.293, 5.341, -4.416], [-1.261, 1.787, -4.409], [-3.777, 5.336, -4.416], [-7.554, 9.79, -4.41], [-7.553, 6.228, -4.409], [-1.261, 5.339, -4.397], [-2.521, 6.225, -4.396], [-2.521, 2.668, -4.411], [0.002, 2.67, -4.396], [-7.553, 7.121, -3.147], [-6.294, 8.011, -3.147], [-2.518, 7.121, -3.147], [-3.777, 4.451, -3.147], [-5.036, 7.121, -3.147], [-3.777, 8.011, -3.147], [-2.518, 3.561, -3.147], [-1.259, 4.451, -3.147], [-7.553, 10.682, -3.147], [-8.812, 8.011, -3.147], [0.0, 3.561, -3.147], [-1.259, 0.89, -3.147], [-6.294, 8.902, -1.888], [-7.553, 6.231, -1.888], [-3.777, 5.341, -1.888], [-2.518, 6.231, -1.888], [-6.294, 5.341, -1.888], [-5.036, 6.231, -1.888], [-1.259, 5.341, -1.888], [-2.518, 2.67, -1.888], [-8.812, 8.902, -1.888], [-7.553, 9.792, -1.888], [-1.259, 1.78, -1.888], [0.0, 2.67, -1.888], [-7.553, 7.121, -0.629], [-6.294, 8.011, -0.629], [-2.518, 7.121, -0.629], [-3.777, 4.451, -0.629], [-5.036, 7.121, -0.629], [-3.777, 8.011, -0.629], [-2.518, 3.561, -0.629], [-1.259, 4.451, -0.629], [-7.553, 10.682, -0.629], [-8.812, 8.011, -0.629], [0.0, 3.561, -0.629], [1.259, 4.451, -0.629], [-6.294, 8.902, 0.629], [-7.553, 6.231, 0.629], [-3.777, 5.341, 0.629], [-2.518, 6.231, 0.629], [-6.294, 5.341, 0.629], [-5.036, 6.231, 0.629], [-1.259, 5.341, 0.629], [-2.518, 2.67, 0.629], [-8.812, 8.902, 0.629], [-7.553, 9.792, 0.629], [-1.259, 1.78, 0.629], [0.0, 2.67, 0.629], [-7.553, 7.121, 1.888], [-6.294, 8.011, 1.888], [-2.518, 7.121, 1.888], [-3.777, 4.451, 1.888], [-5.036, 7.121, 1.888], [-3.777, 8.011, 1.888], [-2.518, 3.561, 1.888], [-1.259, 4.451, 1.888], [-7.553, 10.682, 1.888], [-8.812, 8.011, 1.888], [0.0, 3.561, 1.888], [1.259, 4.451, 1.888], [-6.294, 8.902, 3.147], [-7.553, 6.231, 3.147], [-3.777, 5.341, 3.147], [-2.518, 6.231, 3.147], [-6.294, 5.341, 3.147], [-5.036, 6.231, 3.147], [-1.259, 5.341, 3.147], [-2.518, 2.67, 3.147], [-8.812, 8.902, 3.147], [-7.553, 9.792, 3.147], [-1.259, 1.78, 3.147], [0.0, 2.67, 3.147], [-1.254, 4.458, 4.405], [-0.0, 3.56, 4.402], [-2.511, 3.565, 4.406], [-3.775, 4.45, 4.408], [-5.039, 3.565, 4.399], [-6.296, 8.015, 4.409], [-5.042, 7.118, 4.414], [-1.26, 0.89, 4.404], [-8.812, 8.005, 4.407], [-3.784, 8.007, 4.408], [-10.075, 7.12, 4.41], [-7.55, 7.118, 4.41], [-1.258, 5.343, 5.661], [-3.773, 5.338, 5.669], [-2.519, 6.234, 5.649], [0.002, 2.673, 5.653], [-2.512, 2.67, 5.664], [-1.258, 1.78, 5.663], [1.256, 1.775, 5.669], [-6.301, 8.901, 5.67], [-5.032, 6.228, 5.683], [-7.562, 9.793, 5.673], [-7.555, 6.227, 5.672], [-6.292, 5.342, 5.664], [-1.256, 4.424, 6.915], [0.002, 3.579, 6.905], [-2.526, 7.126, 6.918], [-3.786, 4.423, 6.935], [-2.519, 3.567, 6.932], [-7.552, 7.152, 6.933], [-1.263, 0.883, 6.928], [-6.293, 8.002, 6.938], [-5.024, 7.132, 6.951], [-8.811, 8.002, 6.947], [2.509, 3.58, 6.94], [-3.773, 7.992, 6.932], [-1.264, 5.397, 8.086], [-2.51, 6.142, 8.086], [-0.003, 2.637, 8.098], [-6.27, 8.974, 8.123], [-7.536, 6.17, 8.132], [-6.295, 5.403, 8.148], [1.229, 1.838, 8.173], [-3.762, 5.347, 8.17], [-1.236, 1.837, 8.168], [-2.54, 2.637, 8.197], [-5.042, 6.181, 8.203], [-7.543, 9.766, 8.19], [0.026, 0.589, 9.872], [-3.172, 3.934, 9.99], [-3.477, 7.204, 10.147], [-7.136, 7.837, 10.172], [-0.355, 4.085, 10.14], [1.241, 2.678, 12.032], [-1.976, 5.54, 12.164], [-1.629, 2.349, 12.147], [-4.778, 5.026, 12.22], [-8.648, 6.926, 12.232], [-5.229, 7.842, 12.343], [-0.351, 4.142, 14.22], [-7.164, 8.85, 14.319], [-3.595, 6.627, 14.358], [-3.225, 3.612, 14.281], [0.0, 1.18, 14.308], [-6.617, 6.012, 14.305], [-1.656, 2.36, 16.366], [-8.325, 7.145, 16.379], [-4.927, 4.8, 16.417], [-2.022, 5.353, 16.387], [1.29, 2.991, 16.389], [-5.335, 7.75, 16.39], [-0.476, 4.078, 18.456], [-6.973, 8.979, 18.42], [-3.692, 6.533, 18.566], [-3.358, 3.547, 18.487], [0.054, 1.226, 18.466], [-6.579, 5.984, 18.475]]}, "structure_relaxed_in_r2scan": {"lattice_angstrom": [[2.518, 3.561, 0.0], [-10.071, 7.121, 0.0], [-3.369, 2.413, 31.534]], "species": ["Pd", "Pd", "Pd", "Pd", "Pd", "Pd", "La", "La", "La", "Pd", "Pd", "C", "C", "C", "C", "C", "C", "C", "C", "C", "C", "C", "C", "C", "C", "C", "C", "C", "C", "C", "C", "C", "C", "C", "C", "C", "C", "C", "C", "C", "C", "C", "C", "C", "C", "C", "C", "C", "C", "C", "C", "C", "C", "C", "C", "C", "C", "C", "C", "C", "C", "C", "C", "C", "C", "C", "C", "C", "C", "C", "C", "C", "C", "C", "C", "C", "C", "C", "C", "C", "C", "C", "C", "C", "C", "C", "C", "C", "C", "C", "C", "C", "C", "C", "C", "C", "C", "C", "C", "C", "C", "C", "C", "C", "C", "C", "C", "C", "C", "C", "C", "C", "C", "C", "C", "C", "C", "C", "C", "C", "C", "C", "C", "C", "C", "C", "C", "C", "C", "C", "C", "C", "C", "C", "C", "C", "C", "C", "C", "C", "C", "C", "C", "C", "C", "C", "C", "C", "C", "C", "C", "C", "C", "C", "C", "C", "C", "C", "C", "C", "C", "C", "C", "C", "C", "C", "C", "Pd", "Pd", "La", "La", "La", "Pd", "Pd", "Pd", "Pd", "Pd", "Pd", "La", "La", "La", "Pd", "Pd", "Pd", "Pd", "Pd", "Pd", "Pd", "Pd", "Pd", "La", "La", "La", "Pd", "Pd", "Pd"], "cartesian_positions_angstrom": [[-5.334, 7.681, -11.094], [-4.778, 4.885, -11.001], [-8.542, 6.852, -11.011], [-1.63, 2.376, -10.892], [-1.955, 5.49, -10.898], [1.261, 2.622, -10.782], [-0.345, 4.102, -8.848], [-3.577, 7.11, -8.92], [-7.141, 7.887, -8.894], [-3.273, 3.92, -8.712], [0.096, 0.524, -8.645], [-5.041, 6.177, -6.898], [-2.52, 2.628, -6.879], [-7.549, 9.78, -6.923], [-1.252, 1.87, -6.865], [-3.765, 5.347, -6.91], [1.241, 1.843, -6.889], [-6.296, 5.436, -6.853], [-7.548, 6.134, -6.838], [-6.281, 8.967, -6.83], [-0.002, 2.639, -6.846], [-2.5, 6.14, -6.825], [-1.247, 5.395, -6.836], [-5.029, 7.135, -5.687], [-8.813, 8.01, -5.689], [-3.775, 7.986, -5.695], [1.255, 4.44, -5.681], [-6.299, 7.994, -5.67], [-3.777, 4.431, -5.673], [-7.56, 7.152, -5.686], [-0.005, 0.019, -5.685], [-5.041, 3.565, -5.679], [-2.512, 3.585, -5.667], [-1.256, 4.443, -5.658], [-0.0, 3.582, -5.656], [-5.037, 6.23, -4.414], [-6.296, 8.904, -4.403], [-8.812, 8.906, -4.407], [-6.294, 5.344, -4.414], [-1.255, 1.788, -4.407], [-3.779, 5.342, -4.41], [-7.556, 9.796, -4.413], [-7.554, 6.223, -4.41], [-1.256, 5.344, -4.393], [-2.516, 6.225, -4.399], [-2.514, 2.668, -4.408], [0.004, 2.674, -4.401], [-7.553, 7.121, -3.147], [-6.294, 8.011, -3.147], [-2.518, 7.121, -3.147], [-3.777, 4.451, -3.147], [-5.036, 7.121, -3.147], [-3.777, 8.011, -3.147], [-2.518, 3.561, -3.147], [-1.259, 4.451, -3.147], [-7.553, 10.682, -3.147], [-8.812, 8.011, -3.147], [0.0, 3.561, -3.147], [-1.259, 0.89, -3.147], [-6.294, 8.902, -1.888], [-7.553, 6.231, -1.888], [-3.777, 5.341, -1.888], [-2.518, 6.231, -1.888], [-6.294, 5.341, -1.888], [-5.036, 6.231, -1.888], [-1.259, 5.341, -1.888], [-2.518, 2.67, -1.888], [-8.812, 8.902, -1.888], [-7.553, 9.792, -1.888], [-1.259, 1.78, -1.888], [0.0, 2.67, -1.888], [-7.553, 7.121, -0.629], [-6.294, 8.011, -0.629], [-2.518, 7.121, -0.629], [-3.777, 4.451, -0.629], [-5.036, 7.121, -0.629], [-3.777, 8.011, -0.629], [-2.518, 3.561, -0.629], [-1.259, 4.451, -0.629], [-7.553, 10.682, -0.629], [-8.812, 8.011, -0.629], [0.0, 3.561, -0.629], [1.259, 4.451, -0.629], [-6.294, 8.902, 0.629], [-7.553, 6.231, 0.629], [-3.777, 5.341, 0.629], [-2.518, 6.231, 0.629], [-6.294, 5.341, 0.629], [-5.036, 6.231, 0.629], [-1.259, 5.341, 0.629], [-2.518, 2.67, 0.629], [-8.812, 8.902, 0.629], [-7.553, 9.792, 0.629], [-1.259, 1.78, 0.629], [0.0, 2.67, 0.629], [-7.553, 7.121, 1.888], [-6.294, 8.011, 1.888], [-2.518, 7.121, 1.888], [-3.777, 4.451, 1.888], [-5.036, 7.121, 1.888], [-3.777, 8.011, 1.888], [-2.518, 3.561, 1.888], [-1.259, 4.451, 1.888], [-7.553, 10.682, 1.888], [-8.812, 8.011, 1.888], [0.0, 3.561, 1.888], [1.259, 4.451, 1.888], [-6.294, 8.902, 3.147], [-7.553, 6.231, 3.147], [-3.777, 5.341, 3.147], [-2.518, 6.231, 3.147], [-6.294, 5.341, 3.147], [-5.036, 6.231, 3.147], [-1.259, 5.341, 3.147], [-2.518, 2.67, 3.147], [-8.812, 8.902, 3.147], [-7.553, 9.792, 3.147], [-1.259, 1.78, 3.147], [0.0, 2.67, 3.147], [-1.261, 4.447, 4.399], [-0.0, 3.559, 4.402], [-2.524, 3.563, 4.405], [-3.785, 4.448, 4.407], [-5.041, 3.556, 4.41], [-6.294, 8.011, 4.407], [-5.034, 7.124, 4.407], [-1.257, 0.887, 4.406], [-8.812, 8.014, 4.413], [-3.776, 8.012, 4.41], [-10.069, 7.121, 4.411], [-7.554, 7.126, 4.41], [-1.264, 5.341, 5.65], [-3.789, 5.339, 5.669], [-2.523, 6.22, 5.662], [0.003, 2.669, 5.658], [-2.518, 2.664, 5.664], [-1.258, 1.786, 5.664], [1.262, 1.786, 5.672], [-6.29, 8.899, 5.665], [-5.042, 6.231, 5.67], [-7.547, 9.791, 5.675], [-7.554, 6.224, 5.672], [-6.295, 5.345, 5.677], [-1.258, 4.434, 6.912], [0.0, 3.578, 6.912], [-2.525, 7.122, 6.942], [-3.783, 4.429, 6.932], [-2.521, 3.582, 6.924], [-7.556, 7.152, 6.947], [-1.267, 0.882, 6.942], [-6.298, 7.995, 6.936], [-5.033, 7.129, 6.949], [-8.81, 8.008, 6.95], [2.509, 3.583, 6.94], [-3.778, 7.981, 6.953], [-1.258, 5.386, 8.09], [-2.508, 6.132, 8.085], [-0.013, 2.638, 8.107], [-6.282, 8.969, 8.092], [-7.548, 6.134, 8.101], [-6.299, 5.431, 8.111], [1.232, 1.843, 8.148], [-3.772, 5.344, 8.17], [-1.263, 1.873, 8.125], [-2.534, 2.627, 8.139], [-5.045, 6.172, 8.159], [-7.554, 9.781, 8.181], [0.094, 0.53, 9.894], [-3.267, 3.921, 9.98], [-3.568, 7.131, 10.168], [-7.143, 7.896, 10.161], [-0.352, 4.114, 10.106], [1.253, 2.663, 12.047], [-1.963, 5.526, 12.154], [-1.635, 2.386, 12.151], [-4.783, 4.942, 12.25], [-8.56, 6.917, 12.283], [-5.296, 7.758, 12.344], [-0.338, 4.14, 14.222], [-7.142, 8.843, 14.355], [-3.604, 6.589, 14.382], [-3.227, 3.59, 14.279], [0.014, 1.174, 14.288], [-6.616, 5.958, 14.297], [-1.646, 2.34, 16.359], [-8.325, 7.122, 16.394], [-4.916, 4.78, 16.436], [-2.017, 5.338, 16.396], [1.29, 2.964, 16.386], [-5.336, 7.718, 16.408], [-0.456, 4.076, 18.427], [-6.987, 8.937, 18.422], [-3.679, 6.525, 18.566], [-3.345, 3.538, 18.532], [0.06, 1.182, 18.492], [-6.587, 5.955, 18.497]]}}, {"contact_face": "(110)", "contact_strains_percent": [3.8, 3.8], "area_angstrom2": 26.9, "formula": "C84La4Pd12", "electron_barrier_eV": 4.02, "hole_barrier_eV": 1.28, "interface_energy_J_per_m2": 4.48, "k_mesh": [6, 4, 1], "largest_force_eV_per_angstrom": 0.245, "relaxation_settled": true, "thickest_mixed_layer_angstrom": 0.0, "contact_atoms": 16, "contact_atoms_over_3.6_angstrom_from_the_semiconductors": 10, "structure_from_the_learned_potential": {"lattice_angstrom": [[2.518, 3.561, 0.0], [-5.035, 3.561, 0.0], [3.752, 0.011, 29.579]], "species": ["Pd", "Pd", "La", "Pd", "Pd", "C", "C", "C", "C", "C", "C", "C", "C", "C", "C", "C", "C", "C", "C", "C", "C", "C", "C", "C", "C", "C", "C", "C", "C", "C", "C", "C", "C", "C", "C", "C", "C", "C", "C", "C", "C", "C", "C", "C", "C", "C", "C", "C", "C", "C", "C", "C", "C", "C", "C", "C", "C", "C", "C", "C", "C", "C", "C", "C", "C", "C", "C", "C", "C", "C", "C", "C", "C", "C", "C", "C", "C", "C", "C", "C", "C", "C", "C", "C", "C", "C", "C", "C", "C", "Pd", "Pd", "La", "Pd", "Pd", "Pd", "La", "Pd", "Pd", "Pd", "La"], "cartesian_positions_angstrom": [[-0.724, 2.911, -12.117], [-3.115, 4.472, -11.894], [-0.248, 5.304, -10.303], [-2.623, 6.621, -10.247], [0.17, 2.033, -9.634], [-2.518, 3.637, -8.177], [0.004, 3.598, -8.165], [-0.008, 0.047, -8.13], [1.283, 4.433, -8.133], [-1.267, 4.38, -8.13], [-3.794, 4.384, -8.102], [-2.53, 2.663, -6.944], [-2.525, 6.198, -6.94], [-1.259, 5.351, -6.939], [-1.264, 1.804, -6.923], [1.25, 1.792, -6.913], [0.004, 2.666, -6.91], [-2.518, 3.555, -5.664], [-1.261, 4.452, -5.663], [-2.518, 7.116, -5.661], [-0.002, 3.559, -5.654], [-3.776, 4.442, -5.653], [-1.259, 0.891, -5.66], [-2.512, 2.67, -4.401], [-1.251, 5.343, -4.404], [1.266, 1.774, -4.399], [-2.514, 6.224, -4.403], [0.007, 2.66, -4.396], [-1.257, 1.779, -4.405], [-2.518, 3.561, -3.147], [-1.259, 4.451, -3.147], [-2.518, 7.121, -3.147], [-3.777, 4.451, -3.147], [0.0, 3.561, -3.147], [-1.259, 0.89, -3.147], [-1.259, 5.341, -1.888], [-2.518, 2.67, -1.888], [-3.777, 5.341, -1.888], [-2.518, 6.231, -1.888], [-1.259, 1.78, -1.888], [0.0, 2.67, -1.888], [-2.518, 3.561, -0.629], [-1.259, 4.451, -0.629], [-2.518, 7.121, -0.629], [-3.777, 4.451, -0.629], [0.0, 3.561, -0.629], [1.259, 4.451, -0.629], [-1.259, 5.341, 0.629], [-2.518, 2.67, 0.629], [-3.777, 5.341, 0.629], [-2.518, 6.231, 0.629], [-1.259, 1.78, 0.629], [0.0, 2.67, 0.629], [-2.518, 3.561, 1.888], [-1.259, 4.451, 1.888], [-2.518, 7.121, 1.888], [-3.777, 4.451, 1.888], [0.0, 3.561, 1.888], [1.259, 4.451, 1.888], [-1.259, 5.341, 3.147], [-2.518, 2.67, 3.147], [-3.777, 5.341, 3.147], [-2.518, 6.231, 3.147], [-1.259, 1.78, 3.147], [0.0, 2.67, 3.147], [-0.001, 3.558, 4.407], [1.26, 4.444, 4.398], [0.003, -0.003, 4.399], [-1.258, 4.45, 4.404], [-2.515, 3.559, 4.409], [-3.774, 4.445, 4.4], [-1.255, 1.778, 5.655], [0.006, 2.666, 5.661], [-2.52, 6.222, 5.656], [-2.515, 2.666, 5.665], [-1.258, 5.334, 5.672], [-3.773, 5.325, 5.668], [-1.252, 0.895, 6.914], [-0.009, 0.014, 6.918], [0.007, 3.58, 6.926], [-2.511, 3.562, 6.941], [-3.775, 4.409, 6.946], [-1.264, 4.434, 6.946], [-2.534, 6.157, 8.103], [-2.526, 2.59, 8.132], [1.257, 1.816, 8.134], [0.033, 2.642, 8.133], [-1.25, 1.818, 8.172], [-1.26, 5.407, 8.177], [1.435, 3.808, 9.635], [-3.886, 4.842, 10.257], [-1.51, 3.528, 10.298], [-1.869, 6.256, 11.898], [0.522, 4.697, 12.111], [-1.893, 3.689, 13.372], [0.658, 1.892, 13.289], [-1.823, 6.315, 14.71], [0.695, 4.536, 14.869], [0.623, 1.914, 16.202], [-1.863, 3.675, 16.289]]}, "structure_relaxed_in_r2scan": {"lattice_angstrom": [[2.518, 3.561, 0.0], [-5.035, 3.561, 0.0], [3.796, -0.003, 29.595]], "species": ["Pd", "Pd", "La", "Pd", "Pd", "C", "C", "C", "C", "C", "C", "C", "C", "C", "C", "C", "C", "C", "C", "C", "C", "C", "C", "C", "C", "C", "C", "C", "C", "C", "C", "C", "C", "C", "C", "C", "C", "C", "C", "C", "C", "C", "C", "C", "C", "C", "C", "C", "C", "C", "C", "C", "C", "C", "C", "C", "C", "C", "C", "C", "C", "C", "C", "C", "C", "C", "C", "C", "C", "C", "C", "C", "C", "C", "C", "C", "C", "C", "C", "C", "C", "C", "C", "C", "C", "C", "C", "C", "C", "Pd", "Pd", "La", "Pd", "Pd", "Pd", "La", "Pd", "Pd", "Pd", "La"], "cartesian_positions_angstrom": [[-0.783, 2.941, -12.109], [-3.171, 4.502, -11.921], [-0.3, 5.378, -10.242], [-2.703, 6.675, -10.326], [0.16, 2.038, -9.673], [-2.541, 3.621, -8.166], [-0.008, 3.575, -8.162], [-0.01, 0.03, -8.126], [1.274, 4.411, -8.119], [-1.285, 4.354, -8.111], [-3.803, 4.376, -8.091], [-2.535, 2.644, -6.945], [-2.525, 6.18, -6.95], [-1.264, 5.325, -6.946], [-1.267, 1.792, -6.932], [1.246, 1.783, -6.926], [0.001, 2.657, -6.913], [-2.526, 3.557, -5.675], [-1.265, 4.442, -5.66], [-2.522, 7.116, -5.677], [-0.006, 3.561, -5.664], [-3.782, 4.44, -5.66], [-1.263, 0.889, -5.661], [-2.523, 2.666, -4.408], [-1.264, 5.338, -4.408], [1.254, 1.781, -4.406], [-2.521, 6.227, -4.409], [-0.005, 2.669, -4.402], [-1.263, 1.779, -4.406], [-2.518, 3.561, -3.147], [-1.259, 4.451, -3.147], [-2.518, 7.121, -3.147], [-3.777, 4.451, -3.147], [0.0, 3.561, -3.147], [-1.259, 0.89, -3.147], [-1.259, 5.341, -1.888], [-2.518, 2.67, -1.888], [-3.777, 5.341, -1.888], [-2.518, 6.231, -1.888], [-1.259, 1.78, -1.888], [0.0, 2.67, -1.888], [-2.518, 3.561, -0.629], [-1.259, 4.451, -0.629], [-2.518, 7.121, -0.629], [-3.777, 4.451, -0.629], [0.0, 3.561, -0.629], [1.259, 4.451, -0.629], [-1.259, 5.341, 0.629], [-2.518, 2.67, 0.629], [-3.777, 5.341, 0.629], [-2.518, 6.231, 0.629], [-1.259, 1.78, 0.629], [0.0, 2.67, 0.629], [-2.518, 3.561, 1.888], [-1.259, 4.451, 1.888], [-2.518, 7.121, 1.888], [-3.777, 4.451, 1.888], [0.0, 3.561, 1.888], [1.259, 4.451, 1.888], [-1.259, 5.341, 3.147], [-2.518, 2.67, 3.147], [-3.777, 5.341, 3.147], [-2.518, 6.231, 3.147], [-1.259, 1.78, 3.147], [0.0, 2.67, 3.147], [0.003, 3.566, 4.403], [1.261, 4.456, 4.405], [-0.0, 0.003, 4.406], [-1.259, 4.449, 4.412], [-2.52, 3.563, 4.406], [-3.776, 4.451, 4.413], [-1.26, 1.795, 5.662], [0.002, 2.684, 5.665], [-2.517, 6.231, 5.665], [-2.519, 2.675, 5.663], [-1.26, 5.349, 5.672], [-3.777, 5.349, 5.675], [-1.249, 0.895, 6.914], [-0.004, 0.02, 6.925], [0.002, 3.589, 6.934], [-2.512, 3.562, 6.947], [-3.776, 4.417, 6.951], [-1.263, 4.441, 6.946], [-2.533, 6.17, 8.089], [-2.532, 2.587, 8.11], [1.26, 1.824, 8.127], [0.026, 2.644, 8.118], [-1.255, 1.809, 8.164], [-1.271, 5.415, 8.167], [1.432, 3.83, 9.675], [-3.946, 4.905, 10.325], [-1.542, 3.612, 10.242], [-1.896, 6.29, 11.92], [0.49, 4.73, 12.111], [-1.912, 3.722, 13.346], [0.638, 1.922, 13.326], [-1.838, 6.332, 14.726], [0.681, 4.55, 14.87], [0.606, 1.934, 16.25], [-1.878, 3.697, 16.268]]}}], "notes_on_the_results": {"notes": ["the search could add or remove atoms at the chemical potentials given, as if from a reservoir, and the interface energy includes what that gained; had the two crystals been their only source, with pure elements left over, the same cells would give 4.72 J/m², or less if those elements reacted in turn"]}, "run_times": ["structure search with the learned potential PET-MAD, 2 runs (100 to 196 atoms): 365 to 844 s each on 16 vCPUs (AMD EPYC).", "r²SCAN relaxation in our DFT code, 2 runs (100 to 196 atoms): 76 to 567 s each on 16 vCPUs (Intel Xeon).", "r²SCAN single point in our DFT code (196 atoms): 397 s on 16 vCPUs (Intel Xeon).", "r²SCAN single point in our DFT code (100 atoms): 44 s on 16 vCPUs (Intel Xeon)."]}